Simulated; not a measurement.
{"formula": "Cd2SnSiP4", "space_group": "I-4", "property": "point defect", "of": {"defect": "As on Si's site"}, "method": {"name": "HSE06 supercell at one k-point, with the atoms held where r²SCAN left them after a search in PBEsol, and corrected for its size", "program": "VASP 6.6.1, with our DFT code for the band gap and the permittivities, and pydefect 0.10.1 for the correction", "known_error": "Twenty donors' levels were 0.13 eV from measured ones on average, but the eight deeper than 0.1 eV were 0.3 off and the worst 1.2."}, "notes": ["Charges from +1 to −1 were calculated, in a supercell of 48 atoms whose images lie 10.7 Å apart. There, at one mean-value k-point, away from Γ, VASP relaxed ten defect structures with PBEsol, and then, with r²SCAN, the best at each charge that the defect held. A relaxation stops, often at its first step in the second functional, once it is predicted to gain under 4 meV more in the first or 8 meV in the second, and that gain is counted. One that runs out of steps may have up to 50 meV left. The size correction (after Kumagai and Oba) uses a static permittivity of 12.7 to 13.0 by axis.", "VASP then ran HSE06 on three of the defect's structures and on the perfect cell, with the atoms held. Those are the states that were stable in r²SCAN or might become so, and the hybrid hasn't tested any other charge. The valence-band top is the perfect cell's highest level, moved by r²SCAN's step from its k-point to the true top, and the gap of 2.0 eV is HSE06's by our DFT code. These values leave out spin–orbit coupling, which hardly changes the ground state's gap.", "Only the nearest neighbours are listed, so longer bonds may be left out.", "The remaining notes are on the crystal's structure and ground state.", "The gap in r²SCAN is typically 20 to 30% too narrow, by our tests."], "values": {"host_band_gap_eV": 1.95, "stable_charges": [1, 0, -1], "transition_levels": [{"charges": "+1/0", "above_valence_band_eV": 1.51, "below_conduction_band_eV": 0.45}, {"charges": "0/-1", "above_valence_band_eV": 1.81, "below_conduction_band_eV": 0.14}]}, "structure": {"cell": {"a": 5.81, "c": 11.054}, "sites": [["Cd", "2a", 0, 0, 0], ["Cd", "2c", 0, 0.5, 0.25], ["Sn", "2b", 0, 0, 0.5], ["Si", "2d", 0, 0.5, 0.75], ["P", "8g", 0.2231, 0.2709, 0.6338]], "relaxed_in": "r²SCAN", "starting_structure": "a calculated one, made by putting other elements into a structure from the Materials Project or the Crystallography Open Database and relaxing it with the learned potential PET-OMat"}, "ground_state": {"method": "r²SCAN", "program": "our DFT code", "energy_above_hull_meV_per_atom": 4, "magnetic_order": "none"}, "notes_on_the_results": {"notes": ["As the Fermi level rises through the gap, the defect's charge goes from +1 to 0, then −1. (+1/0) lies 1.51 eV above the valence-band top and 0.45 eV below the conduction-band bottom. (0/−1) lies 1.81 eV above the valence-band top and 0.14 eV below the conduction-band bottom.", "Counting from the valence-band top, the study from r²SCAN's energies, in the same gap, has (+1/0) at 1.36 eV; (0/−1) at 1.71 eV.", "At a charge of +1, it has 4 P at 2.33 Å, where Si had 4 P at 2.26 Å. At a charge of 0, with one unpaired electron and 76% of the atoms' spin on four P and one As, it has 4 P at 2.40 Å, where Si had 4 P at 2.26 Å. At a charge of −1, it has 4 P at 2.44 to 2.47 Å, where Si had 4 P at 2.26 Å."]}, "run_times": {"this_property": ["Our DFT code, r²SCAN single point (8 atoms, 4×4×4 k-mesh): 9 s on 4 vCPUs (AMD EPYC).", "Our DFT code, HSE06 single point with band energies (8 atoms, 4×4×4 k-mesh, bands at 2 k-points): 47 s on 16 vCPUs (AMD EPYC).", "Our DFT code, r²SCAN single point with band energies (8 atoms, 5×5×5 k-mesh, bands at 4 k-points): 9 s on 4 vCPUs (AMD EPYC).", "Our DFT code, r²SCAN DFPT Γ-point phonons, permittivity and Born charges with their ground state (8 atoms, 75 k-points, 7×7×7 k-mesh for the density and further k-points of its own for the field's response): 45 s on 16 vCPUs (AMD EPYC).", "pydefect, finite-size charge corrections, 18 runs: 2 to 4 s each on 4 vCPUs (AMD EPYC), summing to 54 s.", "Its runs, timed or not, include those on the perfect crystal, and the semilocal search for the defect's structures."]}}